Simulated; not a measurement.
{"material": "Mg on ZnSe(001)", "family": "semiconductors under one contact", "design": {"semiconductor": "ZnSe", "face": "(001)", "contact": "Mg"}, "name": "Mg on ZnSe(001)", "semiconductor": "ZnSe", "semiconductor_face": "(001)", "contact": "Mg", "contact_structure": "hcp", "contact_space_group": "P6_3/mmc", "spin": "none, so any magnetic order is left out", "terminating_element": null, "segregated_element": null, "method": "Periodic cells of alternating semiconductor and contact, each with two interfaces and its own orientation of the contact, which takes the strain. The learned potential PET-MAD chose each cell's endings and arrangement. Our DFT code then relaxed all but the semiconductor's middle in r²SCAN (PAW, 480 eV). A barrier joins r²SCAN's Fermi level to the bulk's HSE06 band edges through the electrostatic potential in that middle, with spin–orbit coupling in the valence edge. It and the interface energy are means of the cell's two interfaces. The interface energy is against the bulk semiconductor and the strained contact, whose strain energy is the learned potential's, at the chemical potentials given, and against the pure element for any added atoms. A relaxation has settled once its forces are under 0.12 eV/Å and the next step promises under 0.03 eV, or once they are under 0.35 eV/Å and two steps have gained under 0.03 eV.", "check_against_measurements": {"summary": "The calculated electron barriers were compared with 84 published values, for cleanly laid metals and a few silicides on 16 semiconductors, and their difference between two semiconductors under one contact was 0.42 eV off (root mean square), or 0.38 eV without two partly finished cases. Diamond, SiC, GaN and ZnO were then set aside, as their barriers had been 0.6 to 1.2 eV off in separate checks of changing the contact, and on the other eleven it was 0.30 eV off, against 0.58 eV for predicting none, with barriers that were 0.16 eV too low on average, and nearly 0.4 eV on ZnS, ZnTe and CdTe. The difference between two contacts on one III–V crystal was worse than predicting none, and so was that between two nitrides or other such compounds on Si or Ge. On Ge, counting a later comparison, six of the seven contacts that were calculated under 0.35 eV measure 0.49 to 0.60. The ordered alloys, InAs, GaSb, AlSb, AlP, BP, BAs, BeTe, CdSe, the polar faces of CdS, compound contacts on any of these but Si and Ge, hole barriers, interface energies and the effect of changing the face are unchecked.", "properties": {"electron barrier": {"bar": "missed, with an error in a change of 0.42 eV, against a bar of 0.40 and 1.50 for predicting no change, once two partly finished cases are counted", "least_change_taken_as_resolved": "0.45 eV"}}, "failed": {"a barrier's change between two contacts on one III–V crystal": "an error in a change of 0.22 eV, against a bar of 0.40 and 0.17 for predicting no change", "a barrier's change between two nitrides or other such compounds on Si or Ge": "an error in a change of 0.36 eV, against a bar of 0.40 and 0.26 for predicting no change"}}, "notes": ["every interface is clean and at 0 K; the search lets the outer 3 to 4 Å of each crystal mix, which for a reactive metal can take up most or all of the contact, as that may be only 11 Å thick", "the search is short and can miss the lowest arrangement, and the barriers have no image lowering or band bending", "the k-mesh is shifted to leave out the zone's centre, so states at a band's very edge aren't sampled; a negative barrier means that the Fermi level lies in the band, and its size is rough", "VASP supplied the band edges' small steps from the k-mesh to the true extrema, and the spin–orbit shift"], "caution": "Some of these results are doubtful; see the notes after them.", "electron_barrier_eV": 0.65, "hole_barrier_eV": 1.64, "hse06_band_gap_eV": 2.29, "interface_energy_J_per_m2": -1.5, "values_are": "means over the cells", "cells_without_a_result": 0, "barrier_standard_error_eV": 0.14, "barrier_standard_error_is": "from the 0.14 eV by which such a contact's cells usually scatter", "chemical_potentials_against_the_elements_eV": {"Zn": -0.85, "Se": -0.85, "Mg": 0.0}, "cells": [{"contact_face": "(0001)", "contact_strains_percent": [6.9, 2.8], "area_angstrom2": 48.2, "formula": "Mg26Se31Zn24", "electron_barrier_eV": 0.65, "hole_barrier_eV": 1.64, "interface_energy_J_per_m2": -1.5, "k_mesh": [6, 4, 1], "largest_force_eV_per_angstrom": 0.063, "relaxation_settled": true, "thickest_mixed_layer_angstrom": 1.7, "contact_atoms": 26, "contact_atoms_over_3.6_angstrom_from_the_semiconductors": 11, "structure_from_the_learned_potential": {"lattice_angstrom": [[4.007, 4.007, 0.0], [-8.015, 4.007, 0.0], [-2.499, 1.875, 39.571]], "species": ["Mg", "Mg", "Mg", "Mg", "Mg", "Se", "Se", "Mg", "Mg", "Mg", "Se", "Se", "Se", "Zn", "Zn", "Zn", "Se", "Se", "Se", "Zn", "Zn", "Zn", "Se", "Se", "Se", "Zn", "Zn", "Zn", "Se", "Se", "Se", "Zn", "Zn", "Zn", "Se", "Se", "Se", "Zn", "Zn", "Zn", "Se", "Se", "Se", "Zn", "Zn", "Zn", "Se", "Se", "Se", "Zn", "Zn", "Zn", "Se", "Se", "Se", "Zn", "Zn", "Zn", "Se", "Se", "Se", "Mg", "Mg", "Mg", "Se", "Se", "Mg", "Mg", "Mg", "Mg", "Mg", "Mg", "Mg", "Mg", "Mg", "Mg", "Mg", "Mg", "Mg", "Mg", "Mg"], "cartesian_positions_angstrom": [[3.506, 3.854, -16.266], [-2.288, 5.79, -16.023], [0.128, 3.033, -16.025], [-3.022, 2.207, -15.941], [-5.569, 4.707, -15.848], [1.836, 4.141, -14.323], [-1.916, 3.928, -14.3], [-7.764, 4.019, -13.104], [-4.205, 4.001, -13.008], [-0.022, 4.002, -12.585], [-3.998, 6.042, -11.461], [0.028, 1.867, -11.319], [-4.039, 2.112, -11.284], [-5.959, 6.009, -9.932], [-2.06, 6.027, -9.905], [-1.996, 1.996, -9.885], [-2.001, 4.017, -8.514], [2.001, 3.99, -8.51], [-6.007, 4.02, -8.502], [0.001, 0.009, -7.079], [-4.004, 4.002, -7.078], [-0.0, 4.008, -7.078], [-4.007, 6.012, -5.677], [-0.003, 2.007, -5.671], [0.002, 6.008, -5.671], [-2.004, 2.004, -4.25], [-2.004, 6.011, -4.25], [2.004, 2.004, -4.25], [-2.004, 4.007, -2.834], [-6.011, 4.007, -2.834], [2.004, 4.007, -2.834], [0.0, 0.0, -1.417], [0.0, 4.007, -1.417], [-4.007, 4.007, -1.417], [0.0, 2.004, 0.0], [0.0, 6.011, 0.0], [-4.007, 6.011, 0.0], [-2.004, 6.011, 1.417], [2.004, 2.004, 1.417], [-2.004, 2.004, 1.417], [-6.011, 4.007, 2.834], [2.004, 4.007, 2.834], [-2.004, 4.007, 2.834], [0.0, 4.007, 4.25], [-4.007, 4.007, 4.25], [-8.014, 4.007, 4.25], [-0.001, 6.011, 5.676], [-4.006, 6.012, 5.67], [-0.004, 2.002, 5.67], [2.002, 2.003, 7.068], [-2.006, 6.008, 7.082], [-2.002, 2.006, 7.084], [-6.001, 4.014, 8.504], [1.986, 3.998, 8.505], [-2.005, 4.008, 8.514], [-0.003, 0.0, 9.872], [-4.01, 3.978, 9.92], [-0.001, 4.037, 9.925], [-3.903, 6.01, 11.323], [-0.114, 2.002, 11.322], [-4.007, 2.009, 11.42], [-6.016, 6.009, 12.642], [-1.998, 5.755, 13.032], [-2.012, 2.27, 13.045], [1.702, 3.957, 14.278], [-5.744, 4.055, 14.305], [-3.507, 3.705, 15.777], [-0.552, 4.253, 15.755], [1.969, 2.019, 16.109], [-1.278, 1.27, 16.247], [-2.77, 6.7, 16.257], [-4.66, 7.358, 18.573], [-5.538, 4.23, 18.641], [-3.34, 1.838, 18.388], [0.158, 2.675, 18.488], [-2.344, 4.859, 18.564], [-6.151, 6.04, 21.151], [-2.926, 6.798, 21.117], [-0.52, 4.384, 21.033], [-1.293, 1.254, 20.877], [-3.758, 3.61, 21.058]]}, "structure_relaxed_in_r2scan": {"lattice_angstrom": [[4.007, 4.007, 0.0], [-8.015, 4.007, 0.0], [-2.437, 1.908, 39.554]], "species": ["Mg", "Mg", "Mg", "Mg", "Mg", "Se", "Se", "Mg", "Mg", "Mg", "Se", "Se", "Se", "Zn", "Zn", "Zn", "Se", "Se", "Se", "Zn", "Zn", "Zn", "Se", "Se", "Se", "Zn", "Zn", "Zn", "Se", "Se", "Se", "Zn", "Zn", "Zn", "Se", "Se", "Se", "Zn", "Zn", "Zn", "Se", "Se", "Se", "Zn", "Zn", "Zn", "Se", "Se", "Se", "Zn", "Zn", "Zn", "Se", "Se", "Se", "Zn", "Zn", "Zn", "Se", "Se", "Se", "Mg", "Mg", "Mg", "Se", "Se", "Mg", "Mg", "Mg", "Mg", "Mg", "Mg", "Mg", "Mg", "Mg", "Mg", "Mg", "Mg", "Mg", "Mg", "Mg"], "cartesian_positions_angstrom": [[3.466, 3.815, -16.267], [-2.313, 5.737, -16.023], [0.143, 3.019, -16.006], [-3.056, 2.23, -15.916], [-5.597, 4.679, -15.858], [1.843, 4.179, -14.29], [-1.894, 3.917, -14.253], [-7.746, 4.027, -13.156], [-4.21, 4.024, -13.048], [-0.003, 4.013, -12.559], [-3.988, 6.055, -11.452], [0.034, 1.86, -11.306], [-4.028, 2.14, -11.27], [-5.95, 6.017, -9.952], [-2.057, 6.031, -9.925], [-1.989, 2.003, -9.9], [-1.998, 4.023, -8.504], [2.007, 3.997, -8.501], [-6.004, 4.025, -8.496], [0.007, 0.013, -7.087], [-4.003, 4.003, -7.087], [0.003, 4.012, -7.088], [-4.005, 6.015, -5.67], [-0.002, 2.011, -5.663], [0.003, 6.011, -5.663], [-2.004, 2.004, -4.25], [-2.004, 6.011, -4.25], [2.004, 2.004, -4.25], [-2.004, 4.007, -2.834], [-6.011, 4.007, -2.834], [2.004, 4.007, -2.834], [0.0, 0.0, -1.417], [0.0, 4.007, -1.417], [-4.007, 4.007, -1.417], [0.0, 2.004, 0.0], [0.0, 6.011, 0.0], [-4.007, 6.011, 0.0], [-2.004, 6.011, 1.417], [2.004, 2.004, 1.417], [-2.004, 2.004, 1.417], [-6.011, 4.007, 2.834], [2.004, 4.007, 2.834], [-2.004, 4.007, 2.834], [0.0, 4.007, 4.25], [-4.007, 4.007, 4.25], [-8.014, 4.007, 4.25], [0.0, 6.011, 5.67], [-4.005, 6.013, 5.664], [-0.003, 2.002, 5.663], [2.003, 2.005, 7.075], [-2.007, 6.007, 7.09], [-2.0, 2.01, 7.092], [-6.002, 4.015, 8.494], [1.991, 4.002, 8.495], [-2.001, 4.009, 8.508], [-0.002, 0.003, 9.887], [-4.012, 3.972, 9.933], [0.006, 4.048, 9.944], [-3.891, 6.009, 11.304], [-0.116, 2.005, 11.306], [-4.001, 2.014, 11.41], [-6.009, 6.001, 12.629], [-1.995, 5.737, 13.055], [-2.002, 2.285, 13.075], [1.708, 3.957, 14.244], [-5.737, 4.052, 14.292], [-3.532, 3.694, 15.796], [-0.531, 4.25, 15.745], [1.962, 2.021, 16.119], [-1.291, 1.292, 16.233], [-2.81, 6.716, 16.249], [-4.681, 7.342, 18.572], [-5.551, 4.201, 18.626], [-3.359, 1.84, 18.415], [0.159, 2.665, 18.503], [-2.361, 4.868, 18.546], [-6.141, 6.024, 21.122], [-2.921, 6.792, 21.092], [-0.495, 4.407, 21.01], [-1.284, 1.242, 20.878], [-3.762, 3.616, 21.032]]}}], "notes_on_the_results": {"notes": ["in cell 1 the two interfaces together are rich in the semiconductor's anions, as the search could choose among a face's endings and add atoms; a real contact with fewer to draw on could have another barrier", "the chemical potentials given are in the middle of the range that the two crystals allow; the search could add or remove atoms at those, as if from a reservoir, and the interface energy includes what that gained; had the two crystals been their only source, with pure elements left over, the same cells would give about −0.5 J/m², or less if those elements reacted in turn", "in its cell the two crystals have mixed, so the interface isn't abrupt: the barrier there is that of the mixed layer found, and not of the contact's own crystal and face, and the interface energy includes the heat of that reaction, as far as this thin cell and short search let it go", "the calculated gap is 0.2 to 0.4 eV narrower than the measured one"]}, "run_times": ["structure search with the learned potential PET-MAD, 3 runs (81 to 162 atoms): 416 to 863 s each on 16 vCPUs (AMD EPYC).", "r²SCAN relaxation in our DFT code (81 atoms): 82 s on 16 vCPUs (AMD EPYC).", "r²SCAN single point in our DFT code (81 atoms): 265 s on 16 vCPUs (AMD EPYC)."]}